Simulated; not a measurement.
{"material": "amorphous Ta₀.₈Hf₀.₂O₂.₄ on Si", "family": "amorphous insulators on silicon, germanium and other cubic channels", "design": {"channel": "Si", "host": "Ta", "guest": "Hf", "share": 0.2, "nitrogen": 0}, "what": "one cell of amorphous Ta₀.₈Hf₀.₂O₂.₄", "formula": "Hf6Ta24O72", "method": "Quenched from the melt with the learned potential PET-MAD, which also gave the vibrations, and relaxed with its cell in r²SCAN (our DFT code). The gap with vibrations is from one snapshot, so its difference from the gap at rest is noisy. A gap is at Γ. It passes over one filled level for every 20 anions, and up to as many empty ones that are spread over fewer than ten atoms. The optical permittivity is from r²SCAN in VASP.", "check_against_measurements": {"summary": "This method failed its check, against internal photoemission from one group on 12 channels and photoemission from seven groups on silicon. Between channels, a change in the insulator's conduction edge over the channel's valence edge was 0.68 eV off (root mean square), where 0.5 was allowed and predicting no change gives 0.70. A change of insulator was 0.69 eV off for electrons, against 0.64, and 0.87 for holes, against 0.92. Without silica, both were about twice as far off as predicting no change. Against internal photoemission, the conduction edges of insulators other than silica lay 0.5 eV too low on silicon, on average, and 0.5 eV too high on germanium. Barriers for holes were 0.7 eV too high on average, and Al₂O₃'s and HfO₂'s on silicon 0.9 to 2.3 eV too high. Nine of the alloy channels weren't compared, SiGe among them. The channel's gap, which the barrier for electrons subtracts, is unchecked, as are the density, the permittivity and the bonds.", "properties": {}}, "caveats": ["By our own rule, a cell is partly crystallised if its cations' strongest Bragg peak is over half a perfect crystal's. Glassy ones have 0.15 to 0.4 of it, and some lie between.", "The hybrid's gaps of these glasses can miss those of real films by about 2 eV either way. Silica's is 9.9 eV against a measured 8.9 (Afanas'ev and Stesmans, 2000)."], "quench_ps": 13.8, "partly_crystallised": false, "density_g_cm3": 7.674, "optical_permittivity_zz": 4.029, "gap_ev": {"r2scan": 3.927, "hse06": 4.991, "dielectric_dependent_pbe0": 5.743, "dielectric_dependent_pbe0_with_vibrations": 5.559}, "cations": {"Hf": {"anions_around": 6.333, "median_bond_angstrom": 2.099}, "Ta": {"anions_around": 5.958, "median_bond_angstrom": 1.972}}, "largest_force_left_ev_angstrom": 0.046, "structure_from_learned_potential": {"lattice_angstrom": [[11.252, 0.0, 0.0], [0.0, 11.252, 0.0], [0.0, 0.0, 11.252]], "sites_fractional": [["Hf", 0.7778, 0.0292, 0.4016], ["Ta", 0.2409, 0.6068, 0.9444], ["O", 0.5145, 0.1809, 0.5102], ["O", 0.6987, 0.7244, 0.6421], ["Ta", 0.9292, 0.1287, 0.6067], ["O", 0.2739, 0.9375, 0.7328], ["O", 0.5706, 0.3901, 0.9785], ["Ta", 0.9334, 0.2359, 0.0424], ["O", 0.8915, 0.9441, 0.5375], ["O", 0.9916, 0.6997, 0.4784], ["Hf", 0.5999, 0.1267, 0.6806], ["O", 0.1492, 0.4908, 0.5477], ["O", 0.953, 0.2425, 0.2149], ["O", 0.0726, 0.8341, 0.7004], ["Ta", 0.0968, 0.9915, 0.7854], ["Ta", 0.4094, 0.111, 0.1093], ["O", 0.6449, 0.5012, 0.7346], ["O", 0.734, 0.8997, 0.0366], ["O", 0.552, 0.093, 0.0255], ["O", 0.6279, 0.2864, 0.7619], ["Ta", 0.0243, 0.2793, 0.3621], ["O", 0.6845, 0.0512, 0.8248], ["O", 0.6535, 0.8935, 0.4311], ["O", 0.6412, 0.3946, 0.5044], ["O", 0.8852, 0.0726, 0.0041], ["O", 0.0806, 0.2013, 0.9779], ["O", 0.7631, 0.7586, 0.2738], ["O", 0.2507, 0.7332, 0.0518], ["Hf", 0.4895, 0.4382, 0.8196], ["O", 0.1571, 0.6425, 0.3217], ["Ta", 0.5625, 0.3016, 0.3926], ["Ta", 0.3176, 0.4443, 0.5295], ["O", 0.0797, 0.9373, 0.3941], ["Ta", 0.2848, 0.1244, 0.6345], ["Ta", 0.1818, 0.8893, 0.0939], ["O", 0.0618, 0.6187, 0.9547], ["O", 0.1066, 0.3781, 0.7895], ["O", 0.2519, 0.8646, 0.2646], ["O", 0.8437, 0.9742, 0.2495], ["Ta", 0.2068, 0.029, 0.3322], ["Ta", 0.717, 0.0577, 0.984], ["O", 0.8778, 0.2757, 0.6894], ["O", 0.1878, 0.1411, 0.7839], ["O", 0.1632, 0.1864, 0.3655], ["Ta", 0.7729, 0.3835, 0.7818], ["O", 0.7369, 0.2053, 0.0968], ["O", 0.417, 0.6931, 0.2539], ["O", 0.9435, 0.0509, 0.7642], ["O", 0.944, 0.5694, 0.2234], ["O", 0.2788, 0.2777, 0.5788], ["Ta", 0.2083, 0.3031, 0.9068], ["O", 0.5473, 0.9641, 0.6043], ["Ta", 0.9245, 0.5486, 0.0128], ["Ta", 0.5728, 0.7995, 0.5715], ["O", 0.3757, 0.0812, 0.2798], ["O", 0.016, 0.8352, 0.1302], ["Ta", 0.2737, 0.7834, 0.6781], ["O", 0.1217, 0.9271, 0.937], ["O", 0.4223, 0.124, 0.718], ["Ta", 0.2977, 0.7213, 0.3622], ["O", 0.8066, 0.5676, 0.4027], ["O", 0.3452, 0.6006, 0.4697], ["O", 0.3119, 0.2165, 0.0368], ["O", 0.9109, 0.1503, 0.4269], ["O", 0.2149, 0.7931, 0.5207], ["O", 0.8568, 0.4895, 0.6531], ["O", 0.1454, 0.0391, 0.1772], ["Hf", 0.7116, 0.5552, 0.5607], ["O", 0.2206, 0.4462, 0.9953], ["Ta", 0.6395, 0.3389, 0.1174], ["O", 0.8264, 0.2891, 0.9124], ["O", 0.4419, 0.8319, 0.4299], ["O", 0.5128, 0.262, 0.203], ["O", 0.4358, 0.7505, 0.6653], ["O", 0.6102, 0.6342, 0.1928], ["O", 0.754, 0.1127, 0.5821], ["O", 0.8388, 0.5139, 0.8779], ["O", 0.2229, 0.6678, 0.7848], ["O", 0.5423, 0.9187, 0.2402], ["O", 0.4137, 0.3757, 0.4032], ["Ta", 0.0168, 0.554, 0.3715], ["Hf", 0.019, 0.4033, 0.637], ["Hf", 0.4954, 0.015, 0.4097], ["O", 0.9482, 0.4107, 0.4515], ["O", 0.9887, 0.4003, 0.0442], ["O", 0.657, 0.4142, 0.2792], ["O", 0.1102, 0.4172, 0.3125], ["O", 0.0497, 0.2474, 0.5591], ["O", 0.8258, 0.6766, 0.0796], ["O", 0.3166, 0.0316, 0.4882], ["Ta", 0.7574, 0.5724, 0.2374], ["Ta", 0.849, 0.8409, 0.1486], ["O", 0.3324, 0.9715, 0.0584], ["O", 0.7741, 0.4569, 0.107], ["Ta", 0.0316, 0.8522, 0.5313], ["O", 0.3539, 0.3226, 0.8315], ["Ta", 0.5694, 0.7677, 0.2986], ["O", 0.5938, 0.6673, 0.4523], ["O", 0.6414, 0.1307, 0.3489], ["O", 0.4003, 0.5686, 0.9017], ["O", 0.0999, 0.0355, 0.6034], ["O", 0.4106, 0.4722, 0.6569]]}, "structure_after_r2scan": {"lattice_angstrom": [[11.157, -0.099, -0.319], [-0.099, 11.261, -0.096], [-0.319, -0.096, 11.319]], "sites_fractional": [["Hf", 0.7757, 0.0254, 0.3971], ["Ta", 0.2449, 0.6049, 0.9443], ["O", 0.5166, 0.1852, 0.5067], ["O", 0.7009, 0.7288, 0.6456], ["Ta", 0.9284, 0.1312, 0.6078], ["O", 0.2798, 0.9332, 0.748], ["O", 0.5676, 0.3866, 0.976], ["Ta", 0.9396, 0.2341, 0.0365], ["O", 0.8936, 0.9471, 0.5338], ["O", 0.9915, 0.7009, 0.4822], ["Hf", 0.6006, 0.1315, 0.6765], ["O", 0.1484, 0.496, 0.5501], ["O", 0.956, 0.2387, 0.2118], ["O", 0.0756, 0.8367, 0.6981], ["Ta", 0.1067, 0.992, 0.7875], ["Ta", 0.413, 0.1068, 0.1123], ["O", 0.6488, 0.5055, 0.7312], ["O", 0.7292, 0.8923, 0.0291], ["O", 0.5511, 0.0797, 0.0308], ["O", 0.6305, 0.2916, 0.7577], ["Ta", 0.0206, 0.2771, 0.363], ["O", 0.6791, 0.0539, 0.8242], ["O", 0.653, 0.8912, 0.4315], ["O", 0.6418, 0.4003, 0.5016], ["O", 0.8846, 0.0698, 0.0049], ["O", 0.084, 0.2059, 0.9715], ["O", 0.7605, 0.759, 0.2742], ["O", 0.2541, 0.7336, 0.051], ["Hf", 0.4931, 0.4468, 0.8174], ["O", 0.1485, 0.6454, 0.3262], ["Ta", 0.5586, 0.3032, 0.3891], ["Ta", 0.3143, 0.4457, 0.5224], ["O", 0.0772, 0.9373, 0.3904], ["Ta", 0.2795, 0.1284, 0.6274], ["Ta", 0.1779, 0.8841, 0.0938], ["O", 0.0643, 0.614, 0.9637], ["O", 0.1134, 0.3817, 0.7902], ["O", 0.2469, 0.864, 0.2649], ["O", 0.8362, 0.9747, 0.2447], ["Ta", 0.2029, 0.0297, 0.3285], ["Ta", 0.7143, 0.0529, 0.9833], ["O", 0.88, 0.2804, 0.6863], ["O", 0.197, 0.1436, 0.784], ["O", 0.1587, 0.1836, 0.3708], ["Ta", 0.7783, 0.3878, 0.7788], ["O", 0.7372, 0.2063, 0.0877], ["O", 0.4077, 0.6889, 0.256], ["O", 0.9527, 0.0545, 0.76], ["O", 0.9405, 0.566, 0.229], ["O", 0.2825, 0.2803, 0.5726], ["Ta", 0.2185, 0.3022, 0.9043], ["O", 0.5504, 0.9671, 0.5987], ["Ta", 0.9285, 0.5496, 0.0258], ["Ta", 0.5716, 0.8009, 0.5725], ["O", 0.3727, 0.0826, 0.2803], ["O", 0.0108, 0.8318, 0.1277], ["Ta", 0.2743, 0.7822, 0.6846], ["O", 0.116, 0.9249, 0.9368], ["O", 0.4238, 0.1227, 0.7096], ["Ta", 0.2951, 0.7229, 0.3643], ["O", 0.808, 0.5701, 0.4049], ["O", 0.3458, 0.6006, 0.467], ["O", 0.3202, 0.2107, 0.0296], ["O", 0.9073, 0.152, 0.4273], ["O", 0.2174, 0.7951, 0.5243], ["O", 0.8616, 0.4949, 0.6563], ["O", 0.1398, 0.0376, 0.1725], ["Hf", 0.7146, 0.5606, 0.5618], ["O", 0.231, 0.4449, 0.9977], ["Ta", 0.6393, 0.336, 0.1151], ["O", 0.8351, 0.2878, 0.9063], ["O", 0.4401, 0.8316, 0.4301], ["O", 0.5133, 0.2572, 0.2008], ["O", 0.4373, 0.7536, 0.6654], ["O", 0.6011, 0.6304, 0.1938], ["O", 0.754, 0.1125, 0.5814], ["O", 0.8391, 0.5128, 0.8871], ["O", 0.2198, 0.6651, 0.7863], ["O", 0.5327, 0.9145, 0.2401], ["O", 0.4105, 0.3758, 0.3987], ["Ta", 0.0128, 0.5535, 0.3811], ["Hf", 0.0216, 0.4055, 0.6379], ["Hf", 0.4938, 0.0156, 0.411], ["O", 0.9428, 0.4057, 0.4525], ["O", 0.9895, 0.4016, 0.0558], ["O", 0.6567, 0.4127, 0.2779], ["O", 0.1115, 0.4169, 0.3282], ["O", 0.0547, 0.2465, 0.5681], ["O", 0.8176, 0.672, 0.0848], ["O", 0.3168, 0.0327, 0.4862], ["Ta", 0.7518, 0.5717, 0.2385], ["Ta", 0.8431, 0.8381, 0.1472], ["O", 0.3268, 0.9682, 0.0629], ["O", 0.7706, 0.4546, 0.1098], ["Ta", 0.0351, 0.8573, 0.5286], ["O", 0.3599, 0.3276, 0.8282], ["Ta", 0.5655, 0.766, 0.2984], ["O", 0.5933, 0.669, 0.4524], ["O", 0.6368, 0.1264, 0.3495], ["O", 0.4048, 0.5729, 0.902], ["O", 0.1085, 0.0327, 0.603], ["O", 0.4091, 0.4756, 0.6536]]}, "run_times": ["r²SCAN and HSE06 on the channel's crystal in our DFT code (8 atoms): 26 s on 16 vCPUs (Intel Xeon).", "melt, quench and vibrations of the glass with PET-MAD, 6 runs (102 atoms): 1,448 to 2,273 s each on 4 vCPUs (AMD EPYC).", "r²SCAN relaxation of the glass in our DFT code, 6 runs (102 atoms): 154 to 651 s each on 16 vCPUs (AMD EPYC, Intel Xeon).", "levels of the glass in our DFT code, once with HSE06 and twice with dielectric-dependent PBE0, 6 runs (102 atoms): 283 to 591 s each on 16 vCPUs (AMD EPYC, Intel Xeon).", "melt and quench of the insulator on the channel with PET-MAD, 10 runs (206 atoms): 830 to 1,668 s each on 16 vCPUs (AMD EPYC, Intel Xeon).", "r²SCAN relaxation of the stack in our DFT code, 10 runs (206 atoms): 99 to 617 s each on 16 vCPUs (AMD EPYC, Intel Xeon)."]}